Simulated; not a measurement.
{"formula": "Rb3TlTh2Se6", "space_group": "C2/m", "property": "orbital make-up of the electronic states", "method": {"name": "r²SCAN+rVV10, with Löwdin's projections of the states", "program": "our DFT code", "known_error": "In our tests on 61 crystals, our DFT code and VASP agreed within 0.05 eV on a centre and 1 point on a share nine times in ten, but another choice of orbitals often changes a share by 10 to 60% of itself, and typically moves a centre by 0.1 eV, or by 0.3 for an early metal's d and 0.7 for a metal's p."}, "notes": ["Our DFT code projects the states on free atoms' orbitals, made orthogonal by Löwdin's method, and our own script averages over energy, so counts and shares are approximate.", "A shell's centre is the mean energy of the middle 80% of its filled states, over all its element's atoms, and its marks are the means around their 10% and 90% points. Its count includes its share of the bonds, so a formally empty shell has one too.", "Energies are from the valence-band top, and states are counted down to −12 eV, or −17 for Rb 4p, Tl 6s, Tl 6p, Th 6d and Se 4p. A shell may have gaps between its marks, so its centre is a mean and needn't be a level. Weight in a distant band can pull a mark far out, and the centre too.", "The shares of the highest filled and the lowest empty state are means over any states that are degenerate with them. Those within 0.3 eV can differ, since a flatter band nearby can outweigh that state.", "In reality the 5f states of Th are much changed by spin–orbit coupling and by correlation, which are left out, so their figures are only a rough guide.", "The rest of the states lies in shells that aren't named, such as most elements' outer s, or in no orbital, as between the atoms. Most metals' empty p shells aren't projected on, so their neighbours' counts and shares take in part of that weight.", "The d shell of Th is wide enough to take in part of the neighbours' states, so its weight in the filled states can be too high.", "The f shell of Th is empty in the free atom, so its count is mixed in from other states, and its weight in the filled states depends much on the projection.", "r²SCAN puts the empty f levels of Th too low, so their share of the lowest empty states can be too high.", "The remaining notes are on the crystal's structure and ground state.", "The gap in r²SCAN+rVV10 is typically 20 to 30% too narrow, by our tests."], "values": {"filled_shells": {"Rb 4p": {"electrons_per_atom": 6.0, "centre_eV": -11.02, "lower_mark_eV": -11.5, "upper_mark_eV": -10.4}, "Tl 6s": {"electrons_per_atom": 1.9, "centre_eV": -4.03, "lower_mark_eV": -5.1, "upper_mark_eV": -0.3}, "Tl 6p": {"electrons_per_atom": 1.0, "centre_eV": null, "lower_mark_eV": null, "upper_mark_eV": -1.3}, "Th 6d": {"electrons_per_atom": 2.3, "centre_eV": null, "lower_mark_eV": null, "upper_mark_eV": -1.2}, "Th 5f": {"electrons_per_atom": 0.6, "centre_eV": -1.56, "lower_mark_eV": -2.9, "upper_mark_eV": -0.8}, "Se 4p": {"electrons_per_atom": 4.7, "centre_eV": -1.99, "lower_mark_eV": -3.3, "upper_mark_eV": -1.0}}, "shares_within_0.3_eV_of_the_valence_band_top_percent": {"Se 4p": 62, "Tl 6s": 20, "Th 6d": 10, "Th 5f": 4, "the rest": 4}, "shares_within_0.3_eV_of_the_conduction_band_bottom_percent": {"Th 6d": 64, "Th 5f": 11, "Se 4p": 8, "the rest": 17}, "shares_of_the_highest_filled_state_percent": {"Se 4p": 63, "Tl 6s": 21, "Th 6d": 9, "Th 5f": 5, "the rest": 2}, "shares_of_the_lowest_empty_state_percent": {"Th 6d": 67, "Se 4p": 7, "Th 5f": 5, "the rest": 21}}, "structure": {"cell": {"a": 20.11, "b": 4.393, "c": 9.498, "beta": 105.13}, "sites": [["Rb", "2a", 0, 0, 0], ["Rb", "4i", 0.3481, 0, 0.6643], ["Tl", "2c", 0, 0, 0.5], ["Th", "4i", 0.3339, 0, 0.1697], ["Se", "4i", 0.1741, 0, 0.6325], ["Se", "4i", 0.1783, 0, 0.0524], ["Se", "4i", 0.4753, 0, 0.2418]], "relaxed_in": "r²SCAN+rVV10", "starting_structure": "a calculated one from the Alexandria database"}, "ground_state": {"method": "r²SCAN+rVV10", "program": "our DFT code", "energy_above_hull_meV_per_atom": 24, "magnetic_order": "none"}, "notes_on_the_results": {"notes": ["Part of Tl 6p lies far down, among the s bands, which pull its lower mark down to −11.8 eV, and can pull its centre too, which comes out at −3.32 eV, so neither is given as a value.", "Part of Th 6d lies far down, among the s bands, which pull its lower mark down to −11.6 eV, and can pull its centre too, which comes out at −3.40 eV, so neither is given as a value.", "The highest energy at which Rb 4p holds most of the states is −10.50 eV, with no empty range between that and the next filled states.", "These states are calculated without spin–orbit coupling, which would split Rb 4p, Se 4p, Th 5f, Th 6d and Tl 6p."]}, "run_times": {"this_property": ["Our DFT code, r²SCAN+rVV10 single point with density of states (12 atoms, 108 k-points, 1,014-point k-mesh for the density of states): 80 s on 16 vCPUs (Intel Xeon)."]}}